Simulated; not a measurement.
{"formula": "CrSnSe2", "space_group": "P1", "property": "electric field gradients and quadrupole couplings", "method": {"name": "r²SCAN", "program": "dft", "known_error": "In our tests on 74 crystals, none a known magnet or with a U, 83 quadrupole couplings lay typically 10% from the measured ones, but small ones can be far off, and in four salts with nearly degenerate d orbitals Fe's Mössbauer splittings were mostly 1.6 to 3 times too large."}, "notes": ["The gradients are for atoms at rest. Vzz is the tensor's principal value of largest size. A coupling is the size of eQVzz/h, for the isotope's tabulated quadrupole moment Q (Stone, IAEA, INDC(NDS)-0833, 2021). A site's number counts its element's sites in the structure's order.", "Spin–orbit coupling is left out, which can move the gradients at and beside Sn. In our tests it moved some heavy elements' by next to nothing, and Bi's in Bi₂Se₃ by over half.", "The gradients are those of the magnetic state, whose order, uneven filling of the orbitals or slight distortion can give a site a gradient or an asymmetry that the structure's symmetry forbids. Where it makes a site's atoms differ, the largest is given. An NQR line leaves out the hyperfine field of that order, which would split it.", "The remaining notes are on the crystal's structure and ground state.", "r²SCAN can choose the wrong magnetic order, or give one to a crystal that really has none."], "caution": "Some of these results are doubtful; see the notes after them.", "structure": {"cell": {"a": 3.673, "b": 6.603, "c": 8.931, "alpha": 76.98, "beta": 78.25, "gamma": 73.91}, "sites": [["Cr", "1a", 0, 0, 0], ["Cr", "1a", 0.1145, 0.6026, 0.1653], ["Sn", "1a", 0.3087, 0.6487, 0.825], ["Sn", "1a", 0.6922, 0.1501, 0.4596], ["Se", "1a", 0.0412, 0.4525, 0.4612], ["Se", "1a", 0.4603, 0.8759, 0.2038], ["Se", "1a", 0.5813, 0.0361, 0.7984], ["Se", "1a", 0.7711, 0.389, 0.0631]], "relaxed_in": "r²SCAN", "starting_structure": "a calculated one from the Alexandria database"}, "values": {"sites": {"Cr1": {"Vzz_1e21_V_per_m2": -1.99, "asymmetry": 0.4, "Vzz_axis": "towards a neighbouring Se", "isotope": "53Cr", "quadrupole_coupling_size_MHz": 7.2, "highest_NQR_line_MHz": 3.7}, "Cr2": {"Vzz_1e21_V_per_m2": -3.66, "asymmetry": 0.2, "Vzz_axis": "towards a neighbouring Se", "isotope": "53Cr", "quadrupole_coupling_size_MHz": 13.3, "highest_NQR_line_MHz": 6.67}, "Sn1": {"Vzz_1e21_V_per_m2": -27.3, "asymmetry": 0.06}, "Sn2": {"Vzz_1e21_V_per_m2": 24.7, "asymmetry": 0.73}, "Se1": {"Vzz_1e21_V_per_m2": -8.71, "asymmetry": 0.56}, "Se2": {"Vzz_1e21_V_per_m2": 7.19, "asymmetry": 0.27}, "Se3": {"Vzz_1e21_V_per_m2": -3.3, "asymmetry": 0.81}, "Se4": {"Vzz_1e21_V_per_m2": 4.65, "asymmetry": 0.97}}}, "ground_state": {"method": "r²SCAN", "program": "dft", "energy_above_hull_meV_per_atom": 117, "magnetic_order": "antiferromagnetic"}, "notes_on_the_results": {"notes": ["By Löwdin's projections, Cr1's d orbitals hold 4.82 electrons, and dxy + dx²−y² − (dxz + dyz)/2 − dz² is −0.20, with z along the axis of Vzz; Cr2's d orbitals hold 4.80 electrons, and dxy + dx²−y² − (dxz + dyz)/2 − dz² is −0.21, with z along the axis of Vzz. These counts move charge from anions to cations, so they compare only between sites with like neighbours, and to about 0.03 electron. A positive imbalance makes Vzz more positive, but uneven p orbitals, which aren't counted, often outweigh it.", "Where the asymmetry is near 1, Vzz's sign and axis say little.", "The remaining notes are on the crystal's structure and ground state.", "The crystal's relaxation began in space group Cm with 8 atoms in the primitive cell, and didn't keep that symmetry.", "Without a U, the gap in r²SCAN of a compound with moments on an open d shell can be several times too narrow."]}, "run_times": {"this_property": ["r²SCAN single point with electric field gradients (16 atoms, 120 k-points, spin-polarised): 52 s on 16 vCPUs (AMD EPYC).", "r²SCAN single point (16 atoms, 120 k-points, spin-polarised): 78 s on 16 vCPUs (Intel Xeon).", "Together these used 35 vCPU-minutes."]}}